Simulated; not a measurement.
{"formula": "Ba3Hf2O7", "space_group": "I4/mmm", "property": "phonon spectrum", "method": {"name": "harmonic phonons by finite displacements in r²SCAN", "program": "The DFT code for the forces and phonopy 4.13 for the interpolation, with our own scripts for the force constants and sums", "known_error": "In our tests of r²SCAN on insulators without moments, the highest optical frequency at Γ, without any longitudinal shift, was typically 1.3% from the measured one (91 crystals) and the entropy at 298 K 1.2% (62), with nine in ten within about 6 and 4%, but one soft polar mode was 30% too low."}, "notes": ["The force constants are from frozen waves at 10 distinct wavevectors, on a superlattice that is at least 11 Å across.", "The LO–TO splitting is from Born charges and ε∞ found by perturbation theory with r²SCAN.", "The optical frequencies at Γ are without the shift of the longitudinal modes.", "The sums over the modes are given whether or not the crystal survives to each temperature, and leave out anharmonicity and thermal expansion.", "An instability between the calculated wavevectors could be missed, as could a weak one to a uniform strain.", "The Debye temperature is that of a Debye spectrum with the same mean frequency, and can lie far from the usual one, which rests on the sound waves.", "The dispersion's lines are in the reciprocal axes of the conventional cell, and run from Γ up to the wave that doubles the primitive cell. At ζ = 0 the longitudinal modes have their shift for that direction.", "Wavevectors q are in the reciprocal axes of the conventional cell.", "The values leave out spin–orbit coupling.", "The remaining notes are on the crystal's structure and ground state.", "The gap in r²SCAN is typically 20 to 30% too narrow, by our tests."], "structure": {"cell": {"a": 4.174, "c": 21.815}, "sites": [["Ba", "2a", 0, 0, 0], ["Ba", "4e", 0, 0, 0.1861], ["Hf", "4e", 0, 0, 0.4032], ["O", "2b", 0, 0, 0.5], ["O", "4e", 0, 0, 0.3078], ["O", "8g", 0, 0.5, 0.0958]], "relaxed_in": "r²SCAN", "starting_structure": "a calculated one from the Materials Project"}, "values": {"has_imaginary_modes": false, "highest_frequency_cm-1": 798, "optical_frequencies_at_gamma_cm-1": [64, 64, 80, 80, 108, 108, 109, 109, 126, 131, 139, 154, 177, 177, 202, 202, 218, 218, 229, 229, 247, 257, 257, 262, 267, 409, 462, 519, 519, 525, 525, 548, 673], "highest_longitudinal_frequency_at_gamma_cm-1": 685, "frequencies_at_zone_boundary_cm-1": {"q = (0, 0, 1)": [33, 33, 49, 49, 70, 86, 86, 93, 107, 107, 110, 110, 131, 147, 167, 187, 187, 190, 190, 221, 221, 225, 225, 246, 258, 258, 263, 395, 412, 519, 519, 525, 525, 544, 610, 684], "q = (1/2, 1/2, 0)": [68, 78, 84, 89, 92, 95, 95, 104, 108, 113, 113, 118, 132, 135, 141, 169, 178, 186, 188, 239, 245, 281, 289, 334, 337, 373, 373, 388, 411, 437, 465, 531, 582, 586, 788, 798], "q = (1/2, 0, 1/2)": [80, 81, 81, 81, 85, 92, 100, 100, 101, 111, 123, 134, 150, 169, 180, 187, 200, 201, 218, 246, 260, 272, 288, 294, 303, 312, 374, 377, 423, 461, 485, 504, 511, 549, 740, 757]}, "dispersion_cm-1": {"(ζ, 0, 0)": {"ζ = 0": [0, 0, 0, 64, 64, 80, 80, 108, 109, 109, 125, 126, 131, 139, 154, 177, 199, 202, 202, 218, 229, 229, 247, 256, 257, 262, 267, 389, 409, 462, 519, 519, 525, 548, 655, 673], "ζ = 1/2": [80, 81, 81, 81, 85, 93, 100, 100, 101, 111, 120, 141, 145, 172, 175, 189, 200, 201, 218, 247, 259, 272, 288, 294, 303, 312, 375, 377, 423, 460, 485, 504, 511, 549, 740, 757], "ζ = 1": [33, 33, 49, 49, 70, 86, 86, 93, 107, 107, 110, 110, 131, 147, 167, 187, 187, 190, 190, 221, 221, 225, 225, 246, 258, 258, 263, 395, 412, 519, 519, 525, 525, 544, 610, 684]}, "(ζ, ζ, 0)": {"ζ = 0": [0, 0, 0, 64, 64, 80, 80, 108, 109, 109, 125, 126, 131, 139, 154, 177, 199, 202, 202, 218, 229, 229, 247, 256, 257, 262, 267, 389, 409, 462, 519, 519, 525, 548, 655, 673], "ζ = 1/4": [69, 71, 77, 88, 88, 91, 96, 97, 120, 131, 133, 139, 145, 156, 165, 173, 186, 192, 209, 221, 224, 246, 276, 306, 307, 343, 350, 389, 412, 452, 493, 537, 554, 559, 736, 750], "ζ = 1/2": [68, 78, 84, 89, 92, 95, 95, 104, 108, 113, 113, 118, 132, 135, 141, 169, 178, 186, 188, 239, 245, 281, 289, 334, 337, 373, 373, 388, 411, 437, 465, 531, 582, 586, 788, 798]}, "(0, 0, ζ)": {"ζ = 0": [0, 0, 0, 64, 64, 80, 80, 108, 108, 109, 109, 131, 134, 149, 154, 177, 177, 202, 202, 218, 218, 229, 229, 247, 257, 257, 262, 401, 409, 519, 519, 525, 525, 548, 606, 685], "ζ = 1/2": [20, 20, 41, 58, 58, 83, 83, 108, 108, 110, 110, 115, 135, 145, 163, 180, 180, 198, 198, 220, 220, 227, 227, 246, 258, 258, 263, 397, 411, 519, 519, 525, 525, 546, 608, 685], "ζ = 1": [33, 33, 49, 49, 70, 86, 86, 93, 107, 107, 110, 110, 131, 147, 167, 187, 187, 190, 190, 221, 221, 225, 225, 246, 258, 258, 263, 395, 412, 519, 519, 525, 525, 544, 610, 684]}}, "density_of_states": {"bin_width_cm-1": 40, "percent_of_modes": [0, 7, 20, 12, 10, 8, 7, 5, 4, 5, 3, 4, 3, 6, 2, 0, 0, 1, 3, 2]}, "mean_frequency_cm-1": 265, "mean_frequency_by_element_cm-1": {"Ba": 103, "Hf": 166, "O": 362}, "debye_temperature_of_the_mean_frequency_K": 508, "widest_gap_cm-1": 20, "branch_groups": [{"branches": 29, "range_cm-1": [0, 423], "kinetic_energy_percent": {"O": 49, "Ba": 31, "Hf": 20}}, {"branches": 5, "range_cm-1": [437, 586], "kinetic_energy_percent": {"O": 99}}, {"branches": 2, "range_cm-1": [606, 798], "kinetic_energy_percent": {"O": 98}}], "zero_point_energy_meV_per_atom": 49.2, "vibrational_free_energy_meV_per_atom": {"50 K": 49, "100 K": 46, "200 K": 31, "298 K": 8, "600 K": -104, "1000 K": -310}, "vibrational_entropy_J_per_K_mol_atoms": {"50 K": 2.6, "100 K": 8.6, "200 K": 19.1, "298 K": 27.0, "600 K": 42.9, "1000 K": 55.3}, "isochoric_heat_capacity_J_per_K_mol_atoms": {"50 K": 5.6, "100 K": 11.9, "200 K": 18.3, "298 K": 21.1, "600 K": 23.8, "1000 K": 24.5}, "isochoric_specific_heat_at_298_K_J_per_g_K": 0.288, "mean_on_site_force_constant_N_per_m": {"Ba": 101, "Hf": 364, "O": 154}, "rms_displacement_along_one_axis_at_298_K_Å": {"Ba": 0.082, "Hf": 0.056, "O": 0.096}, "rms_displacement_along_one_axis_at_0_K_Å": {"Ba": 0.036, "Hf": 0.027, "O": 0.062}, "rms_displacement_by_axis_at_298_K_Å": {"Ba": {"c": 0.074, "perpendicular to c": 0.085}, "Hf": {"c": 0.06, "perpendicular to c": 0.053}, "O": {"c": 0.092, "perpendicular to c": 0.098}}}, "ground_state": {"method": "r²SCAN", "program": "dft", "energy_above_hull_meV_per_atom": 0, "magnetic_order": "none"}, "notes_on_the_results": {"notes": ["The zone's boundary is listed only where a wave doubles the cell. The softest mode there has 46% of its kinetic energy on Hf, 42% on Ba and 12% on O, and moves the atoms mostly perpendicular to c. Ba moves furthest."]}, "run_times": {"this_property": ["r²SCAN single point, 13 runs (12 atoms, 128 k-points): 14 to 40 s each on 4 vCPUs (Intel Xeon), summing to 6.6 min.", "r²SCAN single point, 63 runs: from 10 s (24 atoms, 64 k-points) to 74 s (48 atoms, 32 k-points) on 16 vCPUs, summing to 38 min.", "r²SCAN DFPT permittivity and Born charges with their ground state (12 atoms, 64 k-points, further k-points of its own for the field's response): 9 s on 16 vCPUs (AMD EPYC).", "phonopy, phonon spectrum and thermal properties from given force constants (12 atoms): 6 s on 4 vCPUs (Intel Xeon).", "phonopy, phonon density of states from given force constants (12 atoms): 3 s on 4 vCPUs (AMD EPYC).", "phonopy, phonon dispersion from given force constants (12 atoms): 1 s on 4 vCPUs (Intel Xeon).", "Together these used 11 vCPU-hours."]}}